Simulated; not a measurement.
{"formula": "TaV5", "space_group": "P6_3/mmc", "property": "electric field gradients and quadrupole couplings", "method": {"name": "r²SCAN", "program": "dft", "known_error": "In our tests on 74 crystals, 83 quadrupole couplings of various elements lay typically 10% from the measured ones, and within 25% four times in five, though small ones can be far off."}, "notes": ["The gradients are for atoms at rest. Vzz is the tensor's principal value of largest size. A coupling is the size of eQVzz/h, for the isotope's tabulated quadrupole moment Q (Stone, IAEA, INDC(NDS)-0833, 2021). A site's number counts its element's sites in the structure's order.", "Spin–orbit coupling is left out, which can move the gradients at and beside Ta. In our tests it moved some heavy elements' by next to nothing, and Bi's in Bi₂Se₃ by over half."], "caution": "Some of these results are doubtful; see the notes after them.", "structure": {"cell": {"a": 4.972, "c": 16.007}, "sites": [["Ta", "4f", "1/3", "2/3", 0.1553], ["V", "4e", 0, 0, 0.0928], ["V", "4f", "1/3", "2/3", 0.6231], ["V", "6g", 0.5, 0, 0], ["V", "6h", 0.8374, 0.6748, 0.25]], "relaxed_in": "r²SCAN", "starting_structure": "a calculated one from the Open Quantum Materials Database"}, "values": {"sites": {"Ta": {"Vzz_1e21_V_per_m2": -3.9, "asymmetry": 0.0, "isotope": "181Ta", "quadrupole_coupling_size_MHz": 299, "highest_NQR_line_MHz": 64.0}, "V1": {"Vzz_1e21_V_per_m2": 0.91, "asymmetry": 0.0, "Vzz_axis": "along c (towards a neighbouring V)", "isotope": "51V", "quadrupole_coupling_size_MHz": 1.14, "highest_NQR_line_MHz": 0.245}, "V2": {"Vzz_1e21_V_per_m2": 5.56, "asymmetry": 0.0, "Vzz_axis": "along c", "isotope": "51V", "quadrupole_coupling_size_MHz": 6.99, "highest_NQR_line_MHz": 1.5}, "V3": {"Vzz_1e21_V_per_m2": 4.26, "asymmetry": 0.06, "Vzz_axis": "at 21° to its shortest bond (to V)", "isotope": "51V", "quadrupole_coupling_size_MHz": 5.35, "highest_NQR_line_MHz": 1.15}, "V4": {"Vzz_1e21_V_per_m2": 3.75, "asymmetry": 0.49, "Vzz_axis": "at right angles to c", "isotope": "51V", "quadrupole_coupling_size_MHz": 4.72, "highest_NQR_line_MHz": 0.986}}}, "ground_state": {"method": "r²SCAN", "program": "dft", "energy_above_hull_meV_per_atom": 65, "magnetic_order": "none"}, "notes_on_the_results": {"notes": ["By Löwdin's projections, V2's d orbitals hold 4.08 electrons, and dxy + dx²−y² − (dxz + dyz)/2 − dz² is −0.22, with z along the axis of Vzz; V3's d orbitals hold 4.07 electrons, and dxy + dx²−y² − (dxz + dyz)/2 − dz² is −0.17, with z along the axis of Vzz; V4's d orbitals hold 4.07 electrons, and dxy + dx²−y² − (dxz + dyz)/2 − dz² is −0.13, with z along the axis of Vzz. These counts move charge from anions to cations, so they compare only between sites with like neighbours, and to about 0.03 electron. A positive imbalance makes Vzz more positive, but uneven p orbitals, which aren't counted, often outweigh it.", "At Ta, a coarser mesh of k-points may change the gradient by up to a quarter, or by 0.04 × 10²¹ V/m² where it is small."]}, "run_times": {"this_property": ["r²SCAN single point with electric field gradients, 2 runs (24 atoms): 13 s (676 k-points) and 27 s (300 k-points) on 16 vCPUs.", "r²SCAN single point (24 atoms, 300 k-points): 10 s on 16 vCPUs (AMD EPYC).", "Together these used 13 vCPU-minutes."]}}